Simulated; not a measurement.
{"formula": "NH4BAsO4F", "space_group": "Cc", "property": "piezoelectric response", "method": {"name": "r²SCAN+rVV10, from the Berry phases and stresses of strained cells, the Born charges and the vibrations at Γ, at 0 K, with the response to a field in r²SCAN", "program": "dft", "known_error": "In our tests of r²SCAN on three crystals like wurtzite, d₃₃ was 2 to 20% from the measured one, and a soft crystal's coefficients, or those whose electrons' and atoms' parts largely cancel, can be much further off."}, "notes": ["The H nuclei's zero-point motion is left out, and can change the response greatly where a hydrogen bond is short or a group of atoms turns easily.", "The coefficients are the independent ones of one domain, in Voigt's notation, with x along a and y in the plane of a and b. e is for a held strain, and d for a free crystal. Both change sign in the inverted crystal.", "The remaining notes are on the crystal's structure and ground state.", "The gap in r²SCAN+rVV10 is typically 20 to 30% too narrow, by our tests."], "values": {"largest_longitudinal_e_C_per_m2": 0.18, "largest_longitudinal_d_pC_per_N": 3.5, "largest_shear_d_pC_per_N": 4.2, "size_of_hydrostatic_d_pC_per_N": 3.5, "largest_longitudinal_g_mV_m_per_N": 85.8, "largest_thickness_coupling_k2_percent": 1.5, "largest_shear_thickness_coupling_k2_percent": 1.2, "largest_clamped_film_e31f_C_per_m2": 0.15, "largest_harvesting_figure_GPa": 0.46, "e_C_per_m2": {"e11": -0.03, "e12": -0.07, "e13": -0.05, "e15": 0.01, "e24": -0.01, "e26": -0.15, "e31": 0.09, "e32": 0.02, "e33": 0.18, "e35": 0.04}, "d_pC_per_N": {"d11": 0.1, "d12": -0.6, "d13": -0.8, "d15": 0.3, "d24": -0.4, "d26": -4.2, "d31": 0.5, "d32": -0.6, "d33": 3.5, "d35": 1.8}, "elastic_constants_GPa": {"C11": 71.6, "C12": 41.4, "C13": 21.8, "C22": 107, "C23": 19.7, "C33": 53.0, "C44": 23.9, "C55": 24.1, "C66": 35.5, "C15": 2.1, "C25": -1.3, "C35": -1.3, "C46": -1.0}}, "structure": {"cell": {"a": 4.404, "b": 8.079, "c": 12.468, "beta": 90.14}, "sites": [["N", "4a", 0, 0.1487, 0], ["H", "4a", 0.013, 0.2666, 0.032], ["H", "4a", 0.198, 0.0863, 0.0164], ["H", "4a", 0.3227, 0.4144, 0.5357], ["H", "4a", 0.4634, 0.3455, 0.4193], ["B", "4a", 0.3899, 0.3399, 0.8052], ["As", "4a", 0.397, 0.0174, 0.7223], ["O", "4a", 0.0164, 0.4695, 0.0975], ["O", "4a", 0.1179, 0.1286, 0.2226], ["O", "4a", 0.1658, 0.4736, 0.8169], ["O", "4a", 0.2236, 0.1896, 0.7729], ["F", "4a", 0.0249, 0.1777, 0.4064]], "relaxed_in": "r²SCAN+rVV10", "starting_structure": "a calculated one from the Materials Project"}, "ground_state": {"method": "r²SCAN+rVV10", "program": "dft", "energy_above_hull_meV_per_atom": 20, "magnetic_order": "none"}, "notes_on_the_results": {"notes": ["The longitudinal e is largest in size along (x, y, z) = (0.09, 0.00, 1.00), at +0.18 C/m². Of that, −0.11 comes from the electrons with the atoms held, and +0.29 from the atoms' shifts, to which the vibration at 236 cm⁻¹ (51% N, 19% O, 14% H and 12% F, by kinetic energy) gives +0.36.", "A plate's most nearly longitudinal thickness vibration has a coupling k² of up to 1.5%, with the plate's normal along (x, y, z) = (0.11, 0.00, 0.99). Along it, the static permittivity with the cell held is 4.6, and the stiffness against stretching is 53 GPa. A shear thickness vibration's k² is up to 1.2%, with the normal along b. Its motion is along (x, y, z) = (1.00, 0.00, −0.08), with an e of 0.15 C/m² in size and a stiffness at zero field of 35.6 GPa. The static permittivity along that normal is 5.8.", "In a film that its substrate holds in the plane, the transverse coefficient e₃₁,f, which is the charge on its faces for a stretch in the plane, is up to 0.15 C/m² in size, with the film's normal along (x, y, z) = (0.10, 0.74, 0.66). With that normal, e₃₁,f is +0.15 C/m² for a stretch along (x, y, z) = (0.66, −0.55, 0.52), against −0.01 for one across that. Of the +0.15, −0.16 comes from the electrons with the atoms held, and +0.31 from the atoms' shifts. The harvesting figure e₃₁,f²/ε is up to 0.46 GPa, with the normal along (x, y, z) = (0.06, 0.72, 0.69), where the film's relative permittivity is 5.2.", "In size, the largest longitudinal d is 3.5 pC/N, along (x, y, z) = (0.11, 0.00, 0.99). The largest voltage coefficient g of a plate with electrodes on its faces, which is d over the free crystal's permittivity, both along its normal, is 85.8 mV m/N, along (x, y, z) = (0.12, 0.00, 0.99). The largest shear coefficient of any cut is 4.2 pC/N in size, with the field along b, and the shear in a plane that contains the field. The hydrostatic coefficient, which is the polarisation that an equal pressure on all sides gives, is 3.5 pC/N in size."]}, "run_times": {"this_property": ["r²SCAN+rVV10 finite-difference Γ-point phonons with their ground state (24 atoms, 50 k-points): 6.4 min on 16 vCPUs (Intel Xeon).", "r²SCAN DFPT permittivity and Born charges with their ground state (24 atoms, 50 k-points, further k-points of its own for the field's response): 19 s on 16 vCPUs (AMD EPYC).", "r²SCAN+rVV10 single point with Berry-phase polarisation, 9 runs (24 atoms, 72 k-points): 6 to 17 s each on 16 vCPUs (Intel Xeon), summing to 77 s.", "Together these used 2.1 vCPU-hours."]}}